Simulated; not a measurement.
{"formula": "Ti2CoAs", "space_group": "P2_1/m", "property": "Bader charges", "method": {"name": "r²SCAN, with Bader's analysis of the density", "program": "our DFT code", "known_error": "In our tests on over 100 crystals, our DFT code's and VASP's mean charges of an element differed by 0.01 e in the median, and by about 0.3 e at most, in perchlorates, where our DFT code's match a calculation with all the electrons."}, "notes": ["A Bader charge is not an oxidation state: in a salt it's usually smaller, and in an alloy it also counts how the atoms share the space.", "Our own script averages the atoms' charges, and gives any maximum of the density on a bond between two like atoms of a non-metal or metalloid to those atoms.", "Electrons between the atoms, as in an electride, count as an atom's unless the density has a maximum there.", "The remaining notes are on the crystal's structure and ground state.", "r²SCAN puts the magnetic metals Cr, Fe and Co too low in energy beside many of their compounds, so one that has been made can seem unstable, most of all where that element is among its competing phases."], "caution": "The crystal's structure or ground state is in some doubt; see the notes after the results.", "structure": {"cell": {"a": 5.013, "b": 3.542, "c": 7.044, "beta": 109.05}, "sites": [["Ti", "2e", 0.1866, 0.25, 0.4112], ["Ti", "2e", 0.7445, 0.25, 0.9414], ["Co", "2e", 0.1206, 0.25, 0.7923], ["As", "2e", 0.6216, 0.25, 0.2905]], "relaxed_in": "r²SCAN", "starting_structure": "a calculated one from the Alexandria database"}, "values": {"mean_charges_e": {"Ti": 1.37, "Co": -1.32, "As": -1.42}, "mean_basin_volumes_Å3": {"Ti": 10.4, "Co": 17.1, "As": 21.2}}, "ground_state": {"method": "r²SCAN", "program": "our DFT code", "energy_above_hull_meV_per_atom": 113, "magnetic_order": "antiferromagnetic", "kind_of_order_is_decided_in_this_method": false}, "notes_on_the_results": {"notes": ["The remaining notes are on the crystal's structure and ground state.", "The magnetic order is undecided, since the lowest states are too close to rank with confidence. DFT often gives a metal weak moments that the real one lacks, so this one's may not be real."]}, "run_times": {"this_property": ["Our DFT code, r²SCAN single point with Bader charges (16 atoms, 384 k-points, spin-polarised): 4.8 min on 16 vCPUs (AMD EPYC)."]}}